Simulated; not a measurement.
{"formula": "Na6CdCl8", "space_group": "Fm-3m", "property": "point defect", "of": {"defect": "interstitial Cd"}, "method": {"name": "r²SCAN supercell at one k-point, searched from several starting structures in PBEsol, corrected for its size, and set against HSE06's band edges", "program": "VASP 6.6.1, with our DFT code for the band edges and the permittivity, and pydefect 0.10.1 for the correction"}, "notes": ["Charges from +2 to 0 were calculated, in a supercell of 60 atoms whose images lie 11.2 Å apart. There, at one mean-value k-point, away from Γ, VASP relaxed seven defect structures with PBEsol, and then, with r²SCAN, the best at each charge that the defect held. A relaxation stops, often at its first step in the second functional, once it is predicted to gain under 4 meV more in the first or 8 meV in the second, and that gain is counted. One that runs out of steps may have up to 50 meV left. The size correction (after Kumagai and Oba) uses a static permittivity of 5.4.", "The remaining notes are on the crystal's structure and ground state.", "The gap of a halide in r²SCAN is typically 25 to 35% too narrow, by our tests."], "caution": "Some of these results are doubtful; see the notes after them.", "structure": {"cell": {"a": 11.217}, "sites": [["Na", "24d", 0, 0.25, 0.25], ["Cd", "4a", 0, 0, 0], ["Cl", "8c", 0.25, 0.25, 0.25], ["Cl", "24e", 0.2361, 0, 0]], "relaxed_in": "r²SCAN", "starting_structure": "a calculated one from the Materials Project"}, "values": {"host_band_gap_eV": 5.6, "stable_charges": [2, 1, 0], "further_charges_may_be_stable": true, "transition_levels": [{"charges": "+2/+1", "above_valence_band_eV": 3.42, "below_conduction_band_eV": 2.17}, {"charges": "+1/0", "above_valence_band_eV": 3.66, "below_conduction_band_eV": 1.93}], "formation_energy_with_fermi_level_at_valence_band_top_eV": {"+2": -5.33, "+1": -1.91, "0": 1.75}, "formation_energy_with_fermi_level_in_mid_gap_eV": 0.26, "growth_for_these_energies": {"favours_the_defect": "most", "chemical_potentials_from_elements_at_0_K_eV": {"Cd": 0.0}, "in_equilibrium_with": ["elemental Cd"]}, "opposite_growth": {"chemical_potentials_from_elements_at_0_K_eV": {"Cd": -1.83}, "in_equilibrium_with": ["Cl₂ gas at 1000 K and 1 bar", "solid NaCl from the Materials Project"], "adds_to_formation_energy_eV": 1.83}, "unpaired_electrons": {"+2": 0, "+1": 1, "0": 0}, "capture_of_a_carrier": {"charge_before": 1, "captures": "hole", "zero_phonon_line_eV": 3.43, "relaxation_energy_eV": 1.42, "mean_phonon_energy_meV": 24, "huang_rhys_factor": 59.0, "classical_barrier_to_nonradiative_capture_eV": 0.71, "emission_peak_if_radiative_eV": 2.01, "emission_width_at_300_K_eV": 0.66}}, "ground_state": {"method": "r²SCAN", "program": "our DFT code", "energy_above_hull_meV_per_atom": 0, "magnetic_order": "none"}, "notes_on_the_results": {"notes": ["Aligned by the mean electrostatic potential, HSE06's valence-band top lies 0.55 eV below r²SCAN's, and its conduction-band bottom 0.19 eV above r²SCAN's, whose gap is 4.86 eV with the supercell's settings. Unless it is said below, a deep level stays put while those edges move, so its depth changes by that edge's shift.", "At a charge of +2, it has 6 Cl at 2.68 Å. At a charge of +1, with one unpaired electron and 54% of the atoms' spin on one Cd, it has 6 Cl at 2.91 Å. At a charge of 0, it has 6 Cl at 3.08 Å.", "At a charge of +1 the defect can capture a hole from the valence-band top, which frees 3.43 eV. The atoms then move, by 3.6 amu^½ Å in mass-weighted distance, and give 1.42 eV to phonons, so the emission peaks at 2.01 eV. Of that relaxation, 0.45 eV is the correction for the cell's size, mostly for the ions' polarisation beyond it. The motion and its forces are only those within the cell. By the forces that set off that motion, the phonons' mean energy is 24 meV, and so the Huang–Rhys factor is 59. That makes the band 0.43 eV wide at half its height in the cold, and 0.66 eV at 300 K. The two states' parabolas cross 0.71 eV up, which is the classical barrier to capture without light. Any error in HSE06's gap passes into these energies. Stiff modes rule the phonons' mean energy, so the Huang–Rhys factor is a lower bound. The hole is taken from its band's edge, though by this method it first traps itself in this crystal, by 0.76 eV, which would lower the zero-phonon line by as much. In our tests in GaN, this method's emission peaks were 0.15 to 0.9 eV too low.", "No run was made at a negative charge, since the search stops where PBEsol shows no level of the defect's own for more electrons, so such a state isn't ruled out.", "Cl₂ is taken as no richer than at 1000 K and 1 bar, and all else is at 0 K. With the Fermi level less than 2.67 eV above the valence-band top its energy is below zero, so it would form until it had pushed the Fermi level back.", "The charge +1 is stable by only 0.12 eV, which is within this method's error, so it may not be stable at all. Each charge's spin was chosen at a k-point that splits degenerate levels, and in PBEsol unless another came close there, so a higher one may be the true one. Only its likeliest places were calculated, so a lower one may have been missed. Only the nearest neighbours are listed, so longer bonds may be left out. HSE06 often makes so wide a gap too narrow, by a few tenths of an eV or, in the widest, by over 2 eV, so levels may lie further from one edge or both than is given, and one just inside the true gap may be missed. The edges' error also passes into the formation energies of charged states, and of those with a shallow or localised carrier."], "on_the_method": {"known_error": "This sort of defect wasn't checked systematically, but donors' levels deeper than 0.1 eV were 0.4 eV from measured ones on average, and anion vacancies' 0.6 eV; formation energies were 0.5 eV off for Schottky and Frenkel pairs, nearly all in halides, and a like calculation of neutral oxygen vacancies was 0.8 eV off."}}, "run_times": {"this_property": ["Our DFT code, r²SCAN single point (15 atoms, 3×3×3 k-mesh): 8 s on 4 vCPUs (AMD EPYC).", "Our DFT code, HSE06 single point (15 atoms, 16 k-points): 18 s on 16 vCPUs (AMD EPYC).", "Our DFT code, r²SCAN single point with band energies (15 atoms, 4×4×4 k-mesh, bands at 4 k-points): 8 s on 4 vCPUs (AMD EPYC).", "Our DFT code, r²SCAN DFPT Γ-point phonons, permittivity and Born charges with their ground state (15 atoms, 3×3×3 k-mesh, further k-points of its own for the field's response): 25 s on 16 vCPUs (AMD EPYC).", "pydefect, finite-size charge corrections, 9 runs: 2 to 3 s each on 4 vCPUs (AMD EPYC), summing to 25 s.", "Its runs, timed or not, include those on the perfect crystal, and any on an element, but not those behind its hull of competing phases."]}}